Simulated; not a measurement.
{"formula": "Mg2TiRh5B2", "space_group": "P4/mbm", "property": "phonon-limited electrical resistivity", "method": {"name": "Harmonic phonons and their coupling to the electrons by linear response in r²SCAN, without spin–orbit coupling, and then the Boltzmann equation, whose result our own script scales to the converged plasma energy", "program": "dft", "known_error": "In our tests it gave 0.35 to 1.6 times the measured resistivities of 37 compounds, and typically 0.85 times."}, "notes": ["The mesh of phonons stands for a supercell 11 Å wide. The electrons' smearing of 0.4 eV, with which the phonons were calculated, can hide a weak charge-density wave. For the sums over the Fermi surface, the phonons and their coupling were interpolated onto a much denser mesh.", "The resistivity that is given without an axis is the inverse of the conductivity's mean over directions, the mean free path is a mean too, and the plasma energy a root mean square.", "The mean free path isn't scaled to the converged plasma energy, and its convergence with the mesh for the Fermi surface wasn't checked. With an eighth of the points on the mesh for the Fermi surface, the resistivity comes out within 1%, and the wire's differs by under 1%. The full mesh's density of states is within 3% of the converged one. The phonons' own mesh wasn't refined. At q = (0.5, 0, 0), q = (0.5, 0, 0.5), q = (0.5, 0.5, 0) and q = (0.5, 0.5, 0.5) in the reciprocal axes of the cell that is given, where a distortion would double the primitive cell, the phonons are merely interpolated, so an instability there could be missed.", "In our tests on 20 superconductors, λ in r²SCAN was typically 1.5 times the value inferred from experiment."], "caution": "Some of these results are doubtful; see the notes after them.", "values": {"resistivity_300K_microohm_cm": 15, "resistivity_by_axis_300K_microohm_cm": {"a": 21, "c": 9.0}, "resistivity_rise_300K_percent_per_K": 0.39, "resistivity_77K_microohm_cm": 1.9, "resistivity_of_8nm_wire_along_best_of_three_axes_300K_microohm_cm": 14, "current_weighted_mean_free_path_300K_nm": 17, "drude_lifetime_300K_fs": 27, "electronic_thermal_conductivity_by_wiedemann_franz_300K_W_per_m_K": 50, "plasma_energy_eV": 3.6, "plasma_energy_by_axis_eV": {"a": 2.9, "c": 4.5}, "root_mean_square_fermi_speed_1e6_m_per_s": 0.55, "states_of_both_spins_at_fermi_level_per_eV_per_atom": 0.21, "electron_phonon_coupling_lambda": 0.17, "transport_electron_phonon_coupling": 0.16, "phonon_energy_below_which_half_of_the_transport_coupling_lies_meV": 20, "phonon_energy_below_which_half_of_the_resistivity_at_77K_lies_meV": 16}, "structure": {"cell": {"a": 9.388, "c": 2.936}, "sites": [["Mg", "4g", 0.1764, 0.6764, 0], ["Ti", "2a", 0, 0, 0], ["Rh", "2c", 0, 0.5, 0.5], ["Rh", "8j", 0.071, 0.2163, 0.5], ["B", "4g", 0.3764, 0.8764, 0]], "relaxed_in": "r²SCAN", "starting_structure": "a calculated one from the Materials Cloud three-dimensional crystals database, as copied in the data set Massive Atomic Diversity"}, "ground_state": {"method": "r²SCAN", "program": "dft", "energy_above_hull_meV_per_atom": 2, "magnetic_order": "none"}, "notes_on_the_results": {"notes": ["The density of states is averaged over much less than 0.1 eV, and a mean over that range differs from it.", "In μΩ cm, the resistivity is 1207 times the transport coupling, λ_tr, over the square of the plasma energy in eV, times 0.91 for how fully 300 K excites the phonons, and times 1.04 for the rest: the current favours the states that scatter least, and the bands change within kT of the Fermi level. The rise with temperature and the value at 77 K are by Ziman's formula, which at 77 K lay 10 to 80% above the full Boltzmann equation in our tests.", "The wire is a square one along c, the best of three directions at right angles, whose walls scatter every electron diffusely. Wires in other directions may differ: in our two tests on cubic metals, they gave up to 7% more in NiAl, and about twice as much in ReO₃."]}, "run_times": {"this_property": ["r²SCAN single point (20 atoms, 32 k-points): 14 s on 4 vCPUs (Intel Xeon).", "r²SCAN single point (20 atoms, 352 k-points): 10 s on 16 vCPUs (AMD EPYC).", "r²SCAN relaxation (20 atoms, 144 k-points, 4 steps): 10 s on 16 vCPUs (AMD EPYC).", "r²SCAN DFPT electron–phonon coupling with its ground state, Boltzmann resistivity and Eliashberg equations (20 atoms, 108 k-points, 4-point q-mesh, 2,048-point fine k- and q-mesh): 2.1 h on 60 vCPUs (Intel Xeon).", "Together these used 128 vCPU-hours."]}}